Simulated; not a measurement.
{"formula": "C13H18O2", "space_group": "P-1", "property": "effective masses", "method": {"name": "r²SCAN+rVV10 without spin–orbit coupling or phonons, as the bare bands' conductivity masses, averaged over each edge's carriers at 300 K", "program": "The DFT code and BoltzTraP2 26.3.1"}, "notes": ["A carrier's mass is the harmonic mean over directions.", "The distance to the next band is the least at one k-point, among the states within 0.1 eV of the edge.", "A density-of-states mass gives the effective density of states at 300 K, and can lie under the conductivity mass where a band isn't parabolic.", "Values are capped at 50 mₑ. A heavier mass is only rough, and the interpolation's noise can make it far too light.", "Coordinates of k are in the reciprocal axes of the conventional cell.", "The remaining notes are on the crystal's structure and ground state.", "In a crystal of molecules, the gap in r²SCAN+rVV10 was typically 35 to 45% narrower than by G₀W₀ in our tests."], "structure": {"cell": {"a": 6.549, "b": 7.253, "c": 10.939, "alpha": 94.86, "beta": 93.07, "gamma": 92.01}, "sites": [["C", "2i", 0.0229, 0.3095, 0.1449], ["C", "2i", 0.0256, 0.0028, 0.2055], ["C", "2i", 0.032, 0.2284, 0.4699], ["C", "2i", 0.061, 0.5161, 0.174], ["C", "2i", 0.0998, 0.1999, 0.2502], ["C", "2i", 0.1836, 0.9707, 0.8549], ["C", "2i", 0.1955, 0.77, 0.8843], ["C", "2i", 0.2526, 0.194, 0.5034], ["C", "2i", 0.2909, 0.5553, 0.2011], ["C", "2i", 0.3248, 0.2378, 0.2852], ["C", "2i", 0.3318, 0.1018, 0.8744], ["C", "2i", 0.3739, 0.447, 0.3057], ["C", "2i", 0.3857, 0.1369, 0.3974], ["H", "2i", 0.0217, 0.4359, 0.7457], ["H", "2i", 0.0051, 0.5916, 0.0973], ["H", "2i", 0.0242, 0.9078, 0.2777], ["H", "2i", 0.1156, 0.264, 0.0679], ["H", "2i", 0.129, 0.9494, 0.1362], ["H", "2i", 0.2511, 0.7553, 0.9788], ["H", "2i", 0.2542, 0.0942, 0.5727], ["H", "2i", 0.3005, 0.6976, 0.8241], ["H", "2i", 0.3103, 0.2404, 0.8468], ["H", "2i", 0.3233, 0.7031, 0.2252], ["H", "2i", 0.3104, 0.5041, 0.3907], ["H", "2i", 0.311, 0.3254, 0.5517], ["H", "2i", 0.3711, 0.5172, 0.1174], ["H", "2i", 0.367, -0.0127, 0.3746], ["H", "2i", 0.4068, 0.1807, 0.2067], ["H", "2i", 0.4796, 0.0753, 0.9175], ["H", "2i", 0.4532, 0.8319, 0.5744], ["H", "2i", 0.4595, 0.5321, 0.6816], ["O", "2i", 0.026, 0.7436, 0.646], ["O", "2i", 0.0957, 0.7572, 0.4535]], "relaxed_in": "r²SCAN+rVV10", "starting_structure": "a measured one from the Crystallography Open Database"}, "values": {"electron_mass_mₑ": 3.4, "electron_masses_by_direction_mₑ": {"at 2° from a": 1.6, "at 3° from c": 4.2, "at 3° from the normal to the ac plane": 26}, "electron_density_of_states_mass_mₑ": 4.9, "effective_density_of_conduction_states_at_300_K_per_cm3": 2.7e+20, "conduction_bottom_at": "zone-boundary point k = (0.5, 0, −0.5)", "distance_to_the_next_conduction_band_eV": 0.26, "hole_mass_mₑ": 18, "hole_masses_by_direction_mₑ": {"at 4° from a": 10, "at 19° from the normal to the ab plane": 20, "at 19° from b": "over 50"}, "hole_density_of_states_mass_mₑ": 12, "effective_density_of_valence_states_at_300_K_per_cm3": 1e+21, "valence_top_at": "zone-boundary point k = (0.5, 0, −0.5)", "distance_to_the_next_valence_band_eV": 0.01}, "ground_state": {"method": "r²SCAN+rVV10", "program": "dft", "energy_above_hull_meV_per_atom": 122, "magnetic_order": "none"}, "notes_on_the_results": {"notes": ["Holes, whose edge lies at the zone-boundary point k = (0.5, 0, −0.5): 10.2 mₑ at 4° from a, 20.2 at 19° from the normal to the ab plane and 66 at 19° from b, with a harmonic mean of 18.5. Their density-of-states mass, with all bands and valleys, is 11.8 mₑ. At the edge's own wavevector, the next band lies 0.05 eV lower. Among the states within 0.1 eV of the edge, that vertical distance falls to about 0.01 eV.", "The remaining notes are on the crystal's structure and ground state.", "Its volume ends 7% smaller than in the measured structure from which it began. The calculation leaves out thermal and zero-point expansion."], "on_the_method": {"known_error": "We have no test on crystals of molecules or on bands as narrow as its electrons' and holes', whose masses depend strongly on the functional, and whose real carriers often hop as small polarons."}}, "run_times": {"this_property": ["r²SCAN+rVV10 single point with band energies, 5 runs (66 atoms, 24 k-points): from 8 s (bands at 2 k-points) to 46 s (bands at 320 k-points) on 16 vCPUs, summing to 2.4 min.", "BoltzTraP2, band interpolation and Boltzmann transport (66 atoms, 6 bands, 309 irreducible k-points): 3 s on 4 vCPUs (Intel Xeon).", "Together these used 38 vCPU-minutes."]}}